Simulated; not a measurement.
{"formula": "C3H7MgNO7", "space_group": "P2_12_12_1", "property": "electric field gradients and quadrupole couplings", "method": {"name": "r²SCAN+rVV10", "program": "dft", "known_error": "In our tests on 74 crystals, 83 quadrupole couplings of various elements lay typically 10% from the measured ones, and within 25% four times in five, though small ones can be far off."}, "notes": ["The gradients are for atoms at rest. Vzz is the tensor's principal value of largest size. A coupling is the size of eQVzz/h, for the isotope's tabulated quadrupole moment Q (Stone, IAEA, INDC(NDS)-0833, 2021). A site's number counts its element's sites in the structure's order.", "Our tests had no ²H, and no ¹⁴N in a molecule. Where water or a CH₃, NH₃ or NH₄ group turns, a measured coupling is an average, and can be far smaller.", "The remaining notes are on the crystal's structure and ground state.", "The gap in r²SCAN+rVV10 is typically 20 to 30% too narrow, by our tests."], "values": {"sites": {"N": {"Vzz_1e21_V_per_m2": 8.91, "asymmetry": 0.14, "Vzz_axis": "towards a neighbouring O", "isotope": "14N", "quadrupole_coupling_size_MHz": 4.4, "highest_NQR_line_MHz": 3.46}, "H1": {"Vzz_1e21_V_per_m2": 2.55, "asymmetry": 0.04, "isotope": "2H", "quadrupole_coupling_size_MHz": 0.176, "highest_NQR_line_MHz": 0.134}, "H2": {"Vzz_1e21_V_per_m2": 2.52, "asymmetry": 0.06, "isotope": "2H", "quadrupole_coupling_size_MHz": 0.174, "highest_NQR_line_MHz": 0.133}, "H3": {"Vzz_1e21_V_per_m2": 2.15, "asymmetry": 0.08, "isotope": "2H", "quadrupole_coupling_size_MHz": 0.148, "highest_NQR_line_MHz": 0.114}, "H4": {"Vzz_1e21_V_per_m2": 2.56, "asymmetry": 0.1, "isotope": "2H", "quadrupole_coupling_size_MHz": 0.177, "highest_NQR_line_MHz": 0.137}, "H5": {"Vzz_1e21_V_per_m2": 2.47, "asymmetry": 0.02, "isotope": "2H", "quadrupole_coupling_size_MHz": 0.17, "highest_NQR_line_MHz": 0.129}, "H6": {"Vzz_1e21_V_per_m2": 2.71, "asymmetry": 0.28, "isotope": "2H", "quadrupole_coupling_size_MHz": 0.187, "highest_NQR_line_MHz": 0.154}, "H7": {"Vzz_1e21_V_per_m2": 2.49, "asymmetry": 0.04, "isotope": "2H", "quadrupole_coupling_size_MHz": 0.172, "highest_NQR_line_MHz": 0.131}, "Mg": {"Vzz_1e21_V_per_m2": -0.41, "asymmetry": 0.55, "isotope": "25Mg", "quadrupole_coupling_size_MHz": 1.99, "highest_NQR_line_MHz": 0.566}, "C1": {"Vzz_1e21_V_per_m2": 4.49, "asymmetry": 0.49}, "C2": {"Vzz_1e21_V_per_m2": 4.36, "asymmetry": 0.46}, "C3": {"Vzz_1e21_V_per_m2": 4.22, "asymmetry": 0.4}, "O1": {"Vzz_1e21_V_per_m2": -12.9, "asymmetry": 0.4, "isotope": "17O", "quadrupole_coupling_size_MHz": 8.02, "highest_NQR_line_MHz": 2.34}, "O2": {"Vzz_1e21_V_per_m2": 26.1, "asymmetry": 0.74, "isotope": "17O", "quadrupole_coupling_size_MHz": 16.2, "highest_NQR_line_MHz": 4.46}, "O3": {"Vzz_1e21_V_per_m2": -11.1, "asymmetry": 0.71, "isotope": "17O", "quadrupole_coupling_size_MHz": 6.9, "highest_NQR_line_MHz": 1.91}, "O4": {"Vzz_1e21_V_per_m2": -13.0, "asymmetry": 0.43, "isotope": "17O", "quadrupole_coupling_size_MHz": 8.06, "highest_NQR_line_MHz": 2.34}, "O5": {"Vzz_1e21_V_per_m2": -12.2, "asymmetry": 0.59, "isotope": "17O", "quadrupole_coupling_size_MHz": 7.53, "highest_NQR_line_MHz": 2.13}, "O6": {"Vzz_1e21_V_per_m2": -11.9, "asymmetry": 0.57, "isotope": "17O", "quadrupole_coupling_size_MHz": 7.35, "highest_NQR_line_MHz": 2.09}, "O7": {"Vzz_1e21_V_per_m2": -11.4, "asymmetry": 0.7, "isotope": "17O", "quadrupole_coupling_size_MHz": 7.03, "highest_NQR_line_MHz": 1.95}}}, "structure": {"cell": {"a": 7.619, "b": 7.771, "c": 12.512}, "sites": [["N", "4a", 0.0038, 0.1354, 0.2307], ["H", "4a", 0.0399, 0.1463, 0.7091], ["H", "4a", 0.0585, 0.6075, 0.3411], ["H", "4a", 0.0891, 0.6702, 0.2114], ["H", "4a", 0.0935, 0.234, 0.2188], ["H", "4a", 0.0729, 0.3275, 0.0338], ["H", "4a", 0.2106, 0.0311, 0.2891], ["H", "4a", 0.214, 0.1646, 0.4819], ["Mg", "4a", 0.066, 0.4921, 0.5864], ["C", "4a", 0.0807, 0.7155, 0.7689], ["C", "4a", 0.1885, 0.7935, 0.0416], ["C", "4a", 0.1696, 0.2915, 0.9717], ["O", "4a", 0.0376, 0.8553, 0.0387], ["O", "4a", 0.092, 0.9878, 0.2685], ["O", "4a", 0.1017, 0.8633, 0.8085], ["O", "4a", 0.1342, 0.1687, 0.9112], ["O", "4a", 0.1918, 0.6205, 0.4667], ["O", "4a", 0.1871, 0.6436, 0.7065], ["O", "4a", 0.2386, 0.6833, 0.1095]], "relaxed_in": "r²SCAN+rVV10", "starting_structure": "a measured one from the Crystallography Open Database"}, "ground_state": {"method": "r²SCAN+rVV10", "program": "dft", "energy_above_hull_meV_per_atom": 219, "magnetic_order": "none"}, "notes_on_the_results": {"notes": ["Among the atoms of N, Vzz lies along 4 different directions.", "By Löwdin's projections, N's p orbital along the axis of Vzz holds 1.00 electrons, and the two across it 1.43 each on average. These counts move charge from anions to cations, so they compare only between sites with like neighbours, and to about 0.03 electron. In our tests such counts followed large changes of a gradient, but not always those of about 10%."]}, "run_times": {"this_property": ["r²SCAN+rVV10 single point with electric field gradients (76 atoms, 75 k-points): 17 s on 16 vCPUs (AMD EPYC).", "r²SCAN+rVV10 single point (76 atoms, 75 k-points): 27 s on 16 vCPUs (AMD EPYC).", "Together these used 12 vCPU-minutes."]}}